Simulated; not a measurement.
{"property": "core-level binding energies and their shifts (XPS)", "surface": "bare Co(0001)", "species": "What this step leaves on the surface.", "step": "Further dissociation, on bare Co(0001): first ZnEt₂ dissociates at its bond to Et; and in this step the fragment gives Et to the face", "equation": "ZnEt* → Zn* + Et*", "notation": "A star marks what is bound to the surface. Et is ethyl.", "molecules": ["ZnEt₂, diethylzinc (DEZ)"], "structure_from": "r²SCAN+rVV10 in our DFT code relaxed it, after a search with a learned potential. In that functional the step's energy is +0.12 eV, where a negative one is downhill. That doesn't show that the step occurs, and the product may have lower forms.", "series": ["Core levels after a step on several surfaces: first ZnEt₂ dissociates at its bond to Et; and in this step the fragment gives Et to the face, changing the surface", "Core levels after a step on bare Co(0001): ZnEt₂ loses one Et after another, the first as it arrives from the gas, changing the number of ligands already lost"], "slab": "The slab was cut from the bulk crystal, with 4 atomic layers. The lowest 2 are held at the bulk's places. Here its cell has 64 Co, Zn, 4 C and 10 H in all, on 0.84 nm², which makes 1.19 of the added species per nm².", "definition": "A binding energy is the energy that takes one electron out of that atom's core shell, with the other electrons relaxed and the nuclei held, as in the main line of an X-ray photoelectron spectrum (XPS). It counts from the Fermi level. For a shift from a gas, the clean face's work function is added. A shift is this line less the other, so that a positive one is a higher binding energy. Its initial-state part is the change in the depth of the shell's Kohn–Sham level without a hole, and its final-state part is the rest, which is negative where the hole is better screened. Satellites, multiplets and vibrations are left out.", "method": "Plane-wave PAW DFT in VASP 6.6.1, in r²SCAN, RPBE and PBEsol, all on that one structure, with a cutoff of 450 eV, real-space projectors, Gaussian smearing of 0.15 eV, a shifted 3×3 mesh, and the Coulomb kernel cut off across the vacuum. The PAW files are Co, Zn, C and H. Each energy is the difference of two self-consistent total energies, with and without the hole (ΔSCF). The hole is spherical and has no spin, and the rest of the core is frozen. The runs are spin-polarised, with a free moment. The electron goes to the Fermi level. Our own classical correction, for a charge and its mirror image with the calculated dipole, takes out the repulsion of the hole's periodic images. Charges are Bader's, from critic2, and count the hole's own. They're only a rough guide to a shift, since a hole makes its atom's basin swell, and the border between two atoms of one element moves easily. So a species' gain of Bader electrons overstates what the hole draws from the slab, most of all where its atom is bonded to the surface. A bond here is a distance within about 0.4 Å of the sum of two covalent radii.", "scale": "The calculation gives only differences, so each functional is made to match one measured line of each element, which no shift depends on: Zn 2p3/2 at 1021.8 eV from the Fermi level in zinc (as given by the X-Ray Data Booklet); C 1s at 290.84 eV in CH4 gas (as given by Wang and Chong, 2025); Co 2p3/2 at 778.06 eV from the Fermi level in CoTe₂ (as given by Shelke et al., 2025).", "known_errors": "Our lab check was on faces of metals, clean and with atoms or small molecules. r²SCAN missed 19 measured shifts of the substrate's own top atoms by 0.07 eV on average, or 20% of their mean size (RPBE by 0.06 eV and PBEsol by 0.06 eV), and by 0.1 at most, and had the right sign in 15 of the 15 of 0.2 eV or more. It missed 34 binding energies by 0.20 eV on average, or 0.05% (RPBE by 0.26 eV and PBEsol by 0.27 eV), and by 0.7 at most. In a change of those from one species or surface to another it missed by 0.29 eV, or 23% of the changes' mean size. That met our own marks. It had no case like this one, with such a species on this sort of substrate, so these values' errors may be larger. The scale of Zn and Co is set in a metallic crystal, and carries over to other materials less well. On such scales r²SCAN's binding energies of gases were off from measurements by -0.1 to +0.1 eV for Sn, -1.2 to -0.3 eV for Ti, -1.1 to -0.3 eV for Cr, +0.3 to +0.4 eV for Fe and +0.2 to +0.9 eV for Co (at most 0.3%), and no other element was tested. A distance between such a line and another element's has that error too, and shifts between like compounds should be surer. On the molecules by which we chose the PAW files, r²SCAN's shifts differed on average from those of all-electron PySCF, whose whole core relaxes, by 0.14 eV for Zn (6%; 3 molecules; 0.29 eV in the final-state part alone), 0.05 eV for C (1%; 10 molecules; 0.03 eV in the final-state part alone) and 0.04 eV for Co (5%; 2 molecules; 0.17 eV in the final-state part alone). In tests on Al, Cu or Ru, a line moved by 0.02 eV on average and 0.07 at most with the holes twice as far apart, at the same coverage (6 holes, in PBEsol); by 0.01 eV on average and 0.02 at most with a finer k-mesh (6 holes, in PBEsol); by 0.04 eV on average and 0.14 at most with a cutoff of 600 eV and exact projectors (6 holes, in r²SCAN). At the top of a tall species the holes' distance moved one by 0.11 eV. No thicker slab of a metal was tested. No shift of a surface species from a free molecule was checked against measurements, and such a one also has the error of the face's vacuum level. The lines are for this coverage, and include the field of the species in the other cells. In three PBEsol tests outside metals, a quarter of the coverage moved a line by 0.14 to 0.37 eV, or 14 to 27% of the species' change to the vacuum level. A line also depends on its structure: bonds 0.02 Å shorter moved one molecule's Hf 4f by 0.22 eV.", "substrate": {"about": "Its own lines are of a hole in a supercell of 36 atoms of the bulk crystal, at the slab's calculated lattice. The scales' crystals have lattices of their own, so even a pure metal's line can differ a little from the one that sets its scale.", "binding_energy_eV": {"Co 2p3/2": {"r²SCAN": 778.42, "RPBE": 778.29, "PBEsol": 778.35}}, "clean_face's_work_function_eV": {"r²SCAN": 5.01, "RPBE": 4.78, "PBEsol": 5.1}, "work_function_with_the_species_in_r²SCAN_eV": 3.62}, "lines": [{"line": "Zn 2p3/2", "atom": "Zn1", "which_is": "Zn, bonded to 3 Co of the surface", "atoms_like_it_with_itself": 1, "bond_lengths_ang": {"surface Co": [2.43, 2.43, 2.44]}, "height_over_the_clean_face's_outermost_heavy_atom_ang": 2.0, "binding_energy_eV": {"r²SCAN": 1021.3, "RPBE": 1021.29, "PBEsol": 1021.28}, "shifts": [{"from": "free ZnEt2's Zn bonded to 2 C", "eV": {"r²SCAN": -2.11, "RPBE": -2.21, "PBEsol": -1.99}, "initial-state_part_in_r²SCAN_eV": 1.05, "final-state_part_in_r²SCAN_eV": -3.16}], "in_r²SCAN": {"bader_charge_without_and_with_the_hole_e": [0.08, 0.23], "species'_gain_of_bader_electrons_with_the_hole": 0.84, "correction_for_the_hole's_images_already_included_eV": 0.0}}, {"line": "C 1s", "atom": "C2", "which_is": "C in C2H5, bonded to 2 H and C, and to 3 Co of the surface", "atoms_like_it_with_itself": 2, "bond_lengths_ang": {"H": [1.12, 1.12], "C": [1.54], "surface Co": [2.2, 2.2, 2.22]}, "height_over_the_clean_face's_outermost_heavy_atom_ang": 1.7, "binding_energy_eV": {"r²SCAN": 284.02, "RPBE": 284.14, "PBEsol": 284.23}, "shifts": [{"from": "free ZnEt2's C bonded to 2 H, C and Zn", "eV": {"r²SCAN": -0.42, "RPBE": -0.51, "PBEsol": -0.29}, "initial-state_part_in_r²SCAN_eV": 2.56, "final-state_part_in_r²SCAN_eV": -2.98}], "in_r²SCAN": {"bader_charge_without_and_with_the_hole_e": [-0.41, -1.15], "species'_gain_of_bader_electrons_with_the_hole": 0.7, "range_of_the_like_atoms'_initial-state_shifts_from_this_one_eV": [0.0, 0.11], "correction_for_the_hole's_images_already_included_eV": -0.01}}, {"line": "C 1s", "atom": "C3", "which_is": "C in C2H5, bonded to 3 H and C, and to Co of the surface", "atoms_like_it_with_itself": 1, "bond_lengths_ang": {"H": [1.09, 1.09, 1.13], "C": [1.53], "surface Co": [2.39]}, "height_over_the_clean_face's_outermost_heavy_atom_ang": 2.5, "binding_energy_eV": {"r²SCAN": 284.8, "RPBE": 284.8, "PBEsol": 284.76}, "shifts": [{"from": "free ZnEt2's C bonded to 3 H and C", "eV": {"r²SCAN": -0.56, "RPBE": -0.75, "PBEsol": -0.55}, "initial-state_part_in_r²SCAN_eV": 2.19, "final-state_part_in_r²SCAN_eV": -2.75}], "in_r²SCAN": {"bader_charge_without_and_with_the_hole_e": [-0.04, -1.1], "species'_gain_of_bader_electrons_with_the_hole": 0.61, "correction_for_the_hole's_images_already_included_eV": -0.03}}, {"line": "C 1s", "atom": "C4", "which_is": "C in C2H5, bonded to 3 H and C", "atoms_like_it_with_itself": 1, "bond_lengths_ang": {"H": [1.09, 1.09, 1.1], "C": [1.54]}, "height_over_the_clean_face's_outermost_heavy_atom_ang": 2.8, "binding_energy_eV": {"r²SCAN": 284.62, "RPBE": 284.64, "PBEsol": 284.58}, "shifts": [{"from": "free ZnEt2's C bonded to 3 H and C", "eV": {"r²SCAN": -0.73, "RPBE": -0.91, "PBEsol": -0.73}, "initial-state_part_in_r²SCAN_eV": 1.68, "final-state_part_in_r²SCAN_eV": -2.41}], "in_r²SCAN": {"bader_charge_without_and_with_the_hole_e": [-0.02, -1.11], "species'_gain_of_bader_electrons_with_the_hole": 0.59, "correction_for_the_hole's_images_already_included_eV": -0.05}}, {"line": "Co 2p3/2", "atom": "Co5", "which_is": "surface Co bonded to 9 Co, and to 2 C of the species", "atoms_like_it_with_itself": 1, "bond_lengths_ang": {"Co": "2.47 to 2.51", "species C": [2.17, 2.39]}, "height_over_the_clean_face's_outermost_heavy_atom_ang": 0.2, "doubt": "The atom has a moment, so its measured line is split by the hole's spin, and this is only about the mean of those parts.", "binding_energy_eV": {"r²SCAN": 778.38, "RPBE": 778.15, "PBEsol": 778.21}, "shifts": [{"from": "the substrate's own line", "eV": {"r²SCAN": -0.04, "RPBE": -0.14, "PBEsol": -0.14}, "initial-state_part_in_r²SCAN_eV": -0.13, "final-state_part_in_r²SCAN_eV": 0.09}], "in_r²SCAN": {"bader_charge_without_and_with_the_hole_e": [0.15, 0.03], "moment_without_and_with_the_hole_muB": [1.8, 0.46], "correction_for_the_hole's_images_already_included_eV": 0.0}}, {"line": "Co 2p3/2", "atom": "Co6", "which_is": "surface Co bonded to 9 Co, and to C of the species", "atoms_like_it_with_itself": 5, "bond_lengths_ang": {"Co": "2.43 to 2.51", "species C": [2.2]}, "height_over_the_clean_face's_outermost_heavy_atom_ang": 0.1, "doubt": "The atom has a moment, so its measured line is split by the hole's spin, and this is only about the mean of those parts.", "binding_energy_eV": {"r²SCAN": 778.35, "RPBE": 778.14, "PBEsol": 778.19}, "shifts": [{"from": "the substrate's own line", "eV": {"r²SCAN": -0.07, "RPBE": -0.16, "PBEsol": -0.16}, "initial-state_part_in_r²SCAN_eV": -0.07, "final-state_part_in_r²SCAN_eV": 0.0}], "in_r²SCAN": {"bader_charge_without_and_with_the_hole_e": [0.14, 0.01], "moment_without_and_with_the_hole_muB": [1.84, 0.46], "correction_for_the_hole's_images_already_included_eV": 0.0}}, {"line": "Co 2p3/2", "atom": "Co7", "which_is": "surface Co bonded to 9 Co, and to Zn of the species", "atoms_like_it_with_itself": 3, "bond_lengths_ang": {"Co": "2.39 to 2.51", "species Zn": [2.44]}, "height_over_the_clean_face's_outermost_heavy_atom_ang": 0.0, "doubt": "The atom has a moment, so its measured line is split by the hole's spin, and this is only about the mean of those parts.", "binding_energy_eV": {"r²SCAN": 778.36, "RPBE": 778.15, "PBEsol": 778.19}, "shifts": [{"from": "the substrate's own line", "eV": {"r²SCAN": -0.05, "RPBE": -0.15, "PBEsol": -0.16}, "initial-state_part_in_r²SCAN_eV": -0.11, "final-state_part_in_r²SCAN_eV": 0.06}], "in_r²SCAN": {"bader_charge_without_and_with_the_hole_e": [-0.09, -0.17], "moment_without_and_with_the_hole_muB": [1.77, 0.45], "correction_for_the_hole's_images_already_included_eV": 0.0}}], "agreement_of_the_functionals": {"shifts_whose_sign_they_agree_on": 4, "shifts_whose_sign_they_disagree_on": 0, "other_shifts_within_0.1_eV_of_zero_in_one_or_more": 3, "their_mean_span": "0.16 eV, or 28% of the shifts' mean size"}, "clean_face's_top_atoms'_binding_energies_in_r²SCAN_eV": ["Co bonded to 9 Co, 0.0 Å deep: 778.28", "Co bonded to 12 Co, 1.9 Å deep: 778.47"], "structure": {"about": "In Å, with z along the outward normal. The atoms with lines are numbered, and the rest of the species and the slab's nearest atoms follow.", "cell_ang": [[9.853, 0.0, 0.0], [-4.927, 8.533, 0.0], [0.0, 0.0, 20.0]], "atoms": ["Zn1 0.00 0.00 0.00", "C2 -0.04 5.67 -0.22", "C3 -4.76 2.95 0.58", "C4 0.93 5.09 0.81", "Co5 -4.94 2.83 -1.79", "Co6 1.21 4.97 -1.88", "Co7 -0.01 -1.46 -1.95", "C -3.63 3.59 -0.23", "H -5.59 2.47 -0.02", "H -4.39 2.13 1.20", "H -5.27 3.68 1.20", "H -2.66 3.13 0.06", "H -3.53 4.66 0.06", "H 1.94 5.49 0.69", "H 0.60 5.33 1.83", "H 1.00 4.00 0.73", "H -1.05 5.26 0.02", "H -0.16 6.76 0.02", "Co 0.00 7.11 -1.90", "Co -1.22 4.96 -1.94", "Co -2.47 2.82 -1.92", "Co -3.71 4.97 -1.92", "Co 0.00 -2.86 -3.89", "Co 1.22 -0.72 -3.89", "Co -1.24 -0.72 -3.89", "Co -2.43 -1.41 -1.97", "Co -1.26 0.71 -1.95", "Co 1.25 0.71 -1.95", "Co 2.42 -1.42 -1.99", "Co 1.22 3.56 -3.88", "Co -0.01 5.68 -3.87", "Co -1.27 -3.55 -2.00", "Co 2.44 5.68 -3.88", "Co 2.45 2.84 -2.01", "Co -6.17 0.69 -2.00", "Co -4.93 1.44 -3.87", "Co -6.14 3.54 -3.87", "Co -0.01 2.79 -1.97", "Co -3.71 3.54 -3.86", "Co -3.70 0.67 -1.99", "Co 2.46 -2.86 -3.88", "Co -1.24 3.55 -3.87"]}, "run_times": ["the ground state of a slab in VASP, in PBEsol and then RPBE and then r²SCAN (79 atoms): 4,659 s on 16 vCPUs (AMD EPYC).", "a core hole of a slab in VASP, in PBEsol and then RPBE and then r²SCAN, 7 runs (79 atoms): 3,856 to 5,779 s each on 16 vCPUs (AMD EPYC, Intel Xeon)."]}